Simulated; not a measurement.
{"formula": "GaOsO4", "space_group": "I4_1md", "property": "band gap", "method": {"name": "HSE06, without phonons or spin–orbit coupling", "program": "our DFT code", "known_error": "In our one test on a magnet of a 4d or 5d metal HSE06's gap was about 2 eV wider than the measured one, and in 44 magnetic insulators of 3d metals it missed by 0.7 eV on average."}, "notes": ["HSE06 with spin–orbit coupling isn't set up here for magnets.", "Spin–orbit coupling, which is left out, may change this gap.", "Coordinates of k are in the reciprocal axes of the conventional cell.", "The remaining notes are on the crystal's structure and ground state.", "The ground state's two gaps alone don't show whether spin–orbit coupling has inverted the bands.", "Without a U, r²SCAN can turn an insulating oxide or halide with moments into a metal.", "The magnetic orders were compared without spin–orbit coupling, which is strong on Os, and can change which is lowest.", "r²SCAN can give a metal moments that are too large, or that the real one lacks, and can choose the wrong order."], "caution": "Some of these results are doubtful; see the notes after them.", "values": {"band_gap_eV": 1.31, "gap_type": "direct", "valence_top_at": "zone-boundary point k = (1, 0, 0)", "conduction_bottom_at": "zone-boundary point k = (1, 0, 0)", "least_direct_gap_eV": 1.31, "band_gap_with_spin_orbit_eV": null}, "structure": {"cell": {"a": 6.422, "c": 6.061}, "sites": [["Ga", "4a", 0, 0, 0], ["Os", "4a", 0, 0, 0.4896], ["O", "8b", 0, 0.1968, 0.2493], ["O", "8b", 0, 0.1942, 0.7397]], "relaxed_in": "r²SCAN", "starting_structure": "a calculated one, made by putting other elements into a structure from the Materials Project or the Crystallography Open Database and relaxing it with the learned potential PET-OMat"}, "ground_state": {"method": "r²SCAN", "program": "our DFT code", "energy_above_hull_meV_per_atom": 4, "band_gap_eV": 0.0, "band_gap_with_spin_orbit_eV": 0.08, "magnetic_order": "antiferromagnetic"}, "repeats": [{"of": "relaxation and ground state", "report": ["Where the record gives no value, any figure that this repeat has for it isn't a value either.", "VASP relaxed GaOsO₄ again in r²SCAN, from our DFT code's structure but with its own starting spins, with VASP's own PAW files and energies of the elements. Our DFT code's values are in brackets.", "It has space group I4_1md, with a = 6.429 Å (6.422 Å), c = 6.071 Å (6.061 Å), and no atom shifted by more than 0.002 Å within the cell.", "Formation energy: −1.501 eV per atom (−1.500).", "Volume: 10.46 Å³ per atom (10.42).", "Gap in HSE06: 1.33 eV (1.31).", "Gap in r²SCAN: 0.09 eV (0.00).", "Net moment: 0.00 μB per formula unit (0.00).", "Largest site moment: 1.19 μB (1.18).", "Magnetism: antiferromagnetic, with no net moment. Spins are opposed in all of the Os–Os pairs at 3.55 Å. The spins form alternating (110) layers, 2.3 Å apart. The moments within atomic spheres, whose radii are about 0.4 of each atom's shortest bond and so grow with it, are Os ±1.19, O1 ±0.12, O2 ±0.04 μB.", "This is the lowest state found from eight collinear starts. On the structure relaxed from parallel spins, rougher runs with fewer k-points give the states these energies in meV per Os, by the share of Os–Os pairs that are opposed: this order (all at 3.54 Å and none at 5.45 Å), −137; 3/4 at 3.54 Å and half at 5.45 Å, −91; half at 3.54 Å and all at 5.45 Å (0.5 to 1.0 μB on Os), −60; 3/4 at 3.54 Å and half at 5.45 Å (0.4 to 1.0 μB on Os), −29; parallel (0.5 μB on Os), 0. With each relaxed and with the full k-points, this state lies 162 meV per Os below parallel spins. The list leaves out further states, from −25 up.", "For the gap, VASP ran HSE06 on a coarse k-mesh. Its gap is corrected by the change in our DFT code's from that mesh to the ground state's, which is under 0.01 eV."], "run_times": {"this_calculation": ["The learned potential PET-OMat, finite-difference Hessian to precondition DFT's relaxation, 6 runs: from 8 s (12 atoms) to 13 s (24 atoms) on 4 vCPUs (AMD EPYC), summing to 61 s.", "Our DFT code, HSE06 single point with band energies (12 atoms, 3×3×3 k-mesh, bands at 1 k-point, spin-polarised): 16 s on 16 vCPUs (Intel Xeon)."]}}], "notes_on_the_results": {"notes": ["HSE06 can hold up moments and open a false gap in a compound of a 4d or 5d metal that is really a metal, as many ruthenates and molybdates are.", "The structure was relaxed as a metal's, since r²SCAN leaves it no gap."]}, "run_times": {"this_property": ["Our DFT code, HSE06 single point with band energies (12 atoms, 5×5×5 k-mesh, bands at 4 k-points, spin-polarised): 55 s on 16 vCPUs (AMD EPYC)."]}}